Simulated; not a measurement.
{"film": "amorphous InGaZnO₄ of low density (4.75 g/cm³)", "defect": "one H in an oxygen vacancy", "method": "Plane-wave PAW DFT in VASP 6.6.1, with the potentials In_d, Ga_d_GW, Zn, O and H, at 450 eV, in a periodic amorphous cell of about 72 metal atoms, made self-consistent at the one k-point (¼, ¼, ¼). Each run begins with a rough one in PBEsol, which in a charged cell gives a BRMIX warning, as it starts from neutral atoms. Every run is a single point at a structure that r²SCAN relaxed in our DFT code, in a cell that a learned potential had quenched. A defect's structure is a minimum from a search about one site. It needn't be the lowest there, nor its charge the stable one. The cell has one defect for about 100 O, and a uniform background cancels any charge. Its O are matched to the perfect film's by the least movement, which also names any vacant site, and a distance from the defect is from the nearest of that site and its H. r²SCAN and LAK are meta-GGAs, and HSE06 is a screened hybrid. A shift is a core electron's binding energy, as XPS sees it, less its element's mean in the perfect cell. An initial-state shift has no hole, and is that of the depth of r²SCAN's 1s level, for the metals too. A shift with the hole comes from the cost in total energy of taking an electron from one atom's O 1s, In 3d, Ga 2p or Zn 2p shell and out of the cell, while the valence electrons relax, without spin, and the atoms and the other core electrons are held. That cost less the 1s level's depth is set against its mean over eight O, or two atoms of that metal, drawn at random from the perfect cell, and the difference is added to the initial-state shift. A defect's cell is aligned with the perfect one on the levels of the half of the atoms that lie furthest from the defect. The atoms described are any hydroxyl's O, the nearest metal to any H on metal and, where electrons are trapped, the nearby metal or pair of metals whose spheres gain most s electrons in r²SCAN. Beside an H, those must also match the metals that hold the electrons in our DFT code. If that leaves no O or no metal, the most changed one is added, which is that within 4 Å whose 1s level the defect moves most, up or down. In, Ga and Zn count as bonded to O within 2.65, 2.35 and 2.5 Å, and to H within 2.45, 2.2 and 2.25, and H to O within 1.3.", "film's_making": "The film is modelled by 8 cubic, periodic and stoichiometric cells of 168 atoms, with no surface and no hydrogen of their own. A learned potential cooled each from a melt, at 10 K/ps from 1,900 to 700 K, in a swollen box that it then released, which left it less dense, with wider voids. r²SCAN relaxed the cells to zero pressure, though a cube keeps a shear stress of about 1 GPa, and aged them: it put a vacancy (neutral, and +2) or a proton at each O, or a hydride beside each metal atom, relaxed, undid that and relaxed again, and kept any form that was over 0.04 eV lower with no O–O or metal–metal bond. A wider search can still find lower ones. A sputtered or ALD film isn't made so, and its structure may differ.", "known_errors": "An initial-state shift can have the wrong sign beside a defect: in our first 450 or so defects, r²SCAN's hole added 0.4 to 1.0 eV at a hydroxyl, and took 0.3 to 1.0 eV from a metal with trapped electrons, 0.2 ± 0.1 from a hydride's metal and 0.1 ± 0.2 from an O beside a vacancy. Beside a charged defect that was alone, with no free carriers, the shifts would be roughly 0.2 eV higher for each positive charge and lower for each negative one, which can be 100% of them, and that isn't added. The few drawn atoms leave the zero of the shifts with a hole unsure by about 0.04 eV, or 8% of a shift of 0.5 eV. In five defects' cells, a cutoff of 600 eV or four k-points moved r²SCAN's shifts by at most 0.01 eV, or 2% of their mean size. Between gases, such shifts were within about 5% of those of PySCF with all electrons, though each metal had only two or three gases. No larger cell was tried, and no second code has repeated a film.", "lab_check": "Against hydroxyls' measured O 1s shifts in eight crystalline hydroxides and oxyhydroxides, r²SCAN's were 14% (0.16 eV) off on average, mostly too small, which passes our bar of 25%. LAK's and HSE06's were 12% off. In amorphous InGaZnO₄, ZnGa₂O₄ and ZnAl₂O₄, seven separations of O 1s from a metal's line, less the same in that metal's own oxide, were 92% (0.23 eV) off in r²SCAN, which misses that bar, though the sources themselves scatter by 0.1 to 0.3 eV. The shifts of metal–metal bonds in GaSe and InSe had the right sign and were 33% too small, but are too few for a test. No shift at a vacancy or a hydride was checked.", "series": "XPS shifts: single H atoms in oxygen vacancies in amorphous InGaZnO₄ of low density (4.75 g/cm³)", "cell": {"name": "cell 5, site 116", "atoms_with_no_defect": "In24 Ga24 Zn24 O96", "side_Å": 13.77, "film's_density_g/cm³": 4.75}, "charge": "−1", "hydrogen_is": "H on metal", "metals_about_the_vacant_site_in_the_perfect_film": "In3", "atoms_within_4_Å_of_the_defect_or_described_below,_by_their_numbers_in_this_cell,_xyz_in_Å": "the vacant site: 0.54 0.97 1.63; H 167: 0.00 0.00 0.00; In 16: 0.18 0.53 3.17; In 15: 1.66 0.43 -0.04; In 4: 0.25 2.83 1.51; Zn 60: -1.83 -1.09 0.26; O 104: -0.39 -2.19 -0.51; O 127: 1.15 2.48 -0.46; O 150: -2.60 0.56 -0.38; O 111: -1.78 -0.32 2.11; Zn 56: 0.72 -2.33 1.18; O 125: 0.80 -1.45 2.99; Zn 71: -2.43 1.41 1.40; O 105: 2.49 -1.59 0.66; O 107: 3.45 1.43 0.70; Ga 25: 0.17 -2.22 -2.24; O 126: 0.42 3.63 3.52; O 115: -1.77 3.21 0.97; O 148: 2.97 -0.14 -1.71; O 113: 0.43 -0.74 -3.36; O 152: -1.48 1.03 4.48; O 98: 0.99 0.61 5.27; O 92: 1.51 4.58 1.30; In 3: 2.85 3.51 -0.01; O 153: 4.08 0.15 3.13; Zn 70: 3.11 -2.25 -1.06", "about_this_form": ["A wider search in r²SCAN has since found a lower form at this site and charge.", "In r²SCAN this form's highest filled level lies over the conduction edge or within 0.3 eV of it, so in a larger cell the band may take its electrons.", "Its H is bonded as at charge +1, and metals nearby trap the two further electrons. Except in Ga-rich films with no In, such forms nearly always lie over their site's form at +1 in HSE06, even with the Fermi level at the conduction edge."], "atoms": [{"line": "O 1s of atom 104", "is": "the most changed O within 4 Å", "neighbours_(and_how_many_O_each_metal_has)": "Ga at 1.82 Å (4 O), Zn at 1.97 Å (4 O), Zn at 2.03 Å (4 O); H at 2.29 Å", "from_the_defect_Å": 2.29, "in_the_perfect_film": "Ga at 1.86 Å (4 O), Zn at 2.01 Å (4 O), Zn at 2.13 Å (4 O), In at 2.31 Å (6 O)", "moved_from_there_Å": 1.04, "initial-state_shift_in_r²SCAN_eV": -0.48, "of_which_the_change_from_the_perfect_film_eV": -0.93, "shift_with_the_hole_eV": {"r²SCAN": -0.63, "LAK": -0.71, "HSE06": -0.69}}, {"line": "In 3d of atom 15", "is": "the nearest metal to an H on metal", "neighbours": "O at 2.16, 2.19, 2.19 and 2.29 Å; H at 1.72 Å; nearest metal Ga at 2.93 Å", "from_the_defect_Å": 1.72, "in_the_perfect_film": "O at 2.07, 2.16, 2.20, 2.27, 2.27 and 2.31 Å; nearest metal Ga at 2.99 Å", "moved_from_there_Å": 0.07, "initial-state_shift_in_r²SCAN_eV": -0.08, "of_which_the_change_from_the_perfect_film_eV": 0.03, "shift_with_the_hole_eV": {"r²SCAN": -0.39, "LAK": -0.4, "HSE06": -0.46}}, {"line": "In 3d of atom 16", "is": "a metal with a share of the trapped electrons", "neighbours": "O at 2.09, 2.18, 2.26 and 2.38 Å; nearest metal In at 2.84 Å", "from_the_defect_Å": 1.64, "in_the_perfect_film": "O at 2.00, 2.08, 2.10, 2.15 and 2.25 Å; nearest metal Ga at 2.95 Å", "moved_from_there_Å": 0.46, "s_electrons_gained_in_r²SCAN": 0.12, "initial-state_shift_in_r²SCAN_eV": -0.37, "of_which_the_change_from_the_perfect_film_eV": 0.03, "shift_with_the_hole_eV": {"r²SCAN": -0.97, "LAK": -0.97, "HSE06": -1.05}}, {"line": "In 3d of atom 4", "is": "a metal with a share of the trapped electrons", "neighbours": "O at 2.13, 2.16, 2.16 and 2.20 Å; nearest metal In at 2.84 Å", "from_the_defect_Å": 1.89, "in_the_perfect_film": "O at 2.07, 2.09, 2.11, 2.14 and 2.17 Å; nearest metal Ga at 2.96 Å", "moved_from_there_Å": 0.34, "s_electrons_gained_in_r²SCAN": 0.08, "initial-state_shift_in_r²SCAN_eV": -0.36, "of_which_the_change_from_the_perfect_film_eV": 0.2, "shift_with_the_hole_eV": {"r²SCAN": -0.85, "LAK": -0.89, "HSE06": -0.93}}], "other_atoms_within_4_Å": {"columns": "the atom (and its neighbours), its distance from the defect in Å, its initial-state shift in r²SCAN, and the change in that from the perfect film, in eV", "rows": ["Zn 60 (4 O and 1 H, was 4 O) 2.15 -0.34 -0.24", "O 127 (In3) 2.66 -0.76 -0.18", "O 150 (GaZn2) 2.68 -0.49 -0.10", "O 111 (In2Zn2) 2.69 -0.59 -0.28", "Zn 56 (4 O) 2.71 -0.29 -0.67", "O 125 (InGaZn, was In2GaZn) 2.79 -0.57 -0.80", "Zn 71 (4 O) 3.00 -0.01 -0.15", "O 105 (InZn3) 3.03 -0.12 -0.33", "O 107 (In2Ga2) 3.10 -0.23 0.14", "Ga 25 (4 O) 3.16 -0.03 -0.23", "O 126 (In2Ga) 3.26 -0.89 -0.25", "O 115 (InZn3) 3.28 0.19 -0.21", "O 148 (In2GaZn) 3.43 0.41 -0.06", "O 113 (In2Ga) 3.47 0.02 -0.04", "O 152 (In2Ga) 3.49 -0.81 -0.33", "O 98 (InGa2) 3.68 -0.50 -0.45", "O 92 (In2Ga) 3.75 -0.74 -0.30", "In 3 (5 O) 3.81 -0.12 -0.04", "O 153 (Ga2Zn) 3.93 -0.17 -0.06", "Zn 70 (4 O) 3.98 0.01 -0.07"]}, "initial-state_shifts_in_r²SCAN_of_the_cell's_95_O": {"mean_change_from_the_perfect_film_of_the_15_within_4_Å_eV": -0.28, "greatest_eV": {"here": 0.89, "at_the_same_sites_in_the_perfect_film": 0.91}, "number_over_+0.8_eV": {"here": 2, "at_the_same_sites_in_the_perfect_film": 2}}, "rough_addition_to_the_shifts_beside_the_defect_if_it_were_alone,_with_no_background_or_free_carriers,_as_a_point_charge_in_the_film's_calculated_static_permittivity_eV": -0.3, "mean_seconds_for_one_hole_on_16_vCPUs,_with_the_last_two_starting_from_r²SCAN's_orbitals": {"the start in PBEsol": 275, "r²SCAN": 475, "LAK": 568, "HSE06": 2688}, "run_times": ["r²SCAN ground state, with core levels and field gradients, in VASP, 2 runs (168 atoms): 758 to 877 s each on 16 vCPUs (AMD EPYC, Intel Xeon).", "single points with a core hole in r²SCAN, then LAK, then HSE06, in VASP, 4 runs (168 atoms): 2,908 to 4,910 s each on 16 vCPUs (AMD EPYC, Intel Xeon).", "LAK ground state, with core levels and field gradients, in VASP (168 atoms): 1,183 s on 16 vCPUs (AMD EPYC).", "HSE06 ground state, with core levels and field gradients, in VASP (168 atoms): 3,082 s on 16 vCPUs (Intel Xeon)."]}